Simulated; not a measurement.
{"formula": "KIn5Br6", "space_group": "C2/m", "property": "spin–orbit splittings at the band edges", "method": {"name": "r²SCAN with spin–orbit coupling", "program": "dft", "known_error": "In our tests on 11 semiconductors with no atom heavier than tellurium, r²SCAN's split-off energies were typically 5% under the measured ones (in Carrier and Wei, arXiv:cond-mat/0403409), while its gaps are usually too narrow, and its spin splittings have had only one test against measurement (Sakano et al., arXiv:1205.3005)."}, "notes": ["The bands, and so the gap, were made self-consistent with spin–orbit coupling, with no atom moved.", "The crystal has an inversion, which with time reversal keeps every level twofold, so no band's spins are split.", "Coordinates of k are in the reciprocal axes of the conventional cell.", "The remaining notes are on the crystal's structure and ground state.", "The gap of a halide in r²SCAN+rVV10 is typically 25 to 35% too narrow, by our tests."], "structure": {"cell": {"a": 8.04, "b": 13.86, "c": 8.029, "beta": 109.26}, "sites": [["K", "2a", 0, 0, 0], ["In", "2d", 0, 0.5, 0.5], ["In", "4g", 0, 0.3334, 0], ["In", "4h", 0, 0.1667, 0.5], ["Br", "4i", 0.2418, 0, 0.7455], ["Br", "8j", 0.2447, 0.1647, 0.244]], "relaxed_in": "r²SCAN+rVV10", "starting_structure": "a calculated one from the Alexandria database"}, "values": {"r²SCAN_gap_without_the_coupling_eV": 1.81, "r²SCAN_gap_with_the_coupling_eV": 1.78, "valence_top_at": "zone-boundary point k = (0, 1, 0)", "conduction_bottom_at": "zone-boundary point k = (0.5, 0.5, −0.5)", "valence_spin_splitting_meV": 0, "valence_spin_splitting_coefficient_α_eV_Å": 0, "conduction_spin_splitting_meV": 0, "conduction_spin_splitting_coefficient_α_eV_Å": 0}, "ground_state": {"method": "r²SCAN+rVV10", "program": "dft", "energy_above_hull_meV_per_atom": 65, "magnetic_order": "none"}, "notes_on_the_results": {"notes": ["Without the coupling, neither edge is a threefold level that lies clear of the other bands, so no split-off energy is given."]}, "run_times": {"this_property": ["r²SCAN single point, 2 runs (12 atoms): 12 s (3×3×3 k-mesh) and 28 s (96 k-points) on 4 vCPUs (Intel Xeon).", "r²SCAN single point with band energies, 2 runs (12 atoms, 3×3×3 k-mesh): 8 s (bands at 37 k-points) and 24 s (bands at 75 k-points) on 16 vCPUs (Intel Xeon).", "r²SCAN+SOC single point with band energies (12 atoms, 3×3×3 k-mesh, with a search for the band edges over many further k-points): 19 s on 16 vCPUs (Intel Xeon).", "Together these used 16 vCPU-minutes."]}}